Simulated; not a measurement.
{"formula": "Sr6BiFe(BO3)6", "space_group": "R-3", "property": "surface energy and band edges", "of": {"face": "(1 0 -1 1)", "terminations": ["Sr, with 2 O at 0.20 Å beneath it as cut", "O, with B at 0.15 Å beneath it as cut"]}, "method": {"name": "r²SCAN+U (U = 2.5 eV on Fe) on a slab", "program": "dft"}, "notes": ["The cut breaks 13.9 Sr–O (2.52 to 2.92 Å), 3.5 Bi–O (2.36 Å) and 1.7 B–O (1.39 Å) bonds per nm², for the two new faces together.", "The slab's two sides differ, so its energy and stress are their means, and any pair of numbers is in the order of the terminations.", "With a U, the d or f electrons at a face may have several states, and no other was sought.", "The slab is bare and stoichiometric. A learned potential (PET-OMat) chose its cut.", "The values leave out spin–orbit coupling.", "The remaining notes are on the crystal's structure and ground state.", "In our tests on oxides, the gap in r²SCAN with a U missed measured ones by 0.5 eV on average, and was about as often too wide as too narrow.", "r²SCAN+U can choose the wrong magnetic order, or give one to a crystal that really has none."], "caution": "Some of these results are doubtful; see the notes after them.", "structure": {"cell": {"a": 12.272, "c": 9.237}, "sites": [["Sr", "18f", 0.0428, 0.4706, 0.3056], ["Bi", "3a", 0, 0, 0], ["Fe", "3b", 0, 0, 0.5], ["B", "18f", 0.0573, 0.1951, 0.2435], ["O", "18f", 0.004, 0.2613, 0.1915], ["O", "18f", 0.0349, 0.8678, 0.156], ["O", "18f", 0.0433, 0.1588, 0.3876]], "relaxed_in": "r²SCAN+U (U = 2.5 eV on Fe)", "starting_structure": "a calculated one from the Materials Cloud three-dimensional crystals database, as copied in the data set Massive Atomic Diversity", "slab": {"atoms": 96, "thickness_A": 20.9, "surface_cell": {"a": 7.73, "b": 7.73, "gamma": 105.2}}}, "values": {"mean_surface_energy_J_per_m2": null, "ionisation_energy_eV": null, "electron_affinity_eV": null}, "ground_state": {"method": "r²SCAN+U", "program": "dft", "energy_above_hull_meV_per_atom": 0, "magnetic_order": "ferromagnetic", "kind_of_order_is_decided_in_this_method": false}, "notes_on_the_results": {"notes": ["As cut, the slab has an electric field inside, from a polar cut or from charge that passes between its sides, and it wasn't relaxed. Another termination of this face needn't have one. Such a field tilts a slab's levels, and makes its energy depend on its thickness. So its figures are unreliable, and none is given as a value.", "The remaining notes are on the crystal's structure and ground state.", "The magnetic order is undecided, since the lowest states are too close to rank with confidence. The spins lie 7.7 Å or more apart and hardly couple, so they would be paramagnetic at all but the lowest temperatures."], "on_the_method": {"known_error": "None applies, since it gives no value."}}, "run_times": {"this_property": ["The learned potential PET-OMat, first guess at the structure, which DFT may not use (32 atoms): 12 s on 4 vCPUs (AMD EPYC).", "The learned potential PET-OMat, screening and relaxations of candidate slabs, 6 runs: from 13 s (at most 96 atoms) to 21 min (at most 200 atoms, 8 faces) on 16 vCPUs, summing to 49 min.", "r²SCAN+U relaxation in a fixed cell, 4 runs (spin-polarised, cell with vacuum): from 1.8 min (64 atoms, 6 k-points, 7 steps) to 31 min (256 atoms, 6 k-points, 7 steps) on 16 vCPUs (Intel Xeon), summing to 47 min.", "r²SCAN+U single point, 12 runs (spin-polarised): from 14 s (32 atoms, 48 k-points) to 20 min (96 atoms, 49 k-points, cell with vacuum) on 16 vCPUs, summing to 60 min.", "r²SCAN+U single point with band energies, 2 runs (spin-polarised): 9 s (32 atoms, 3×3×3 k-mesh, bands at 1 k-point) and 27 min (256 atoms, 8 k-points, bands at 11 k-points, cell with vacuum) on 16 vCPUs (Intel Xeon).", "HSE06 single point with band energies (32 atoms, 3×3×3 k-mesh, bands at 3 k-points, spin-polarised): 75 s on 16 vCPUs (AMD EPYC).", "HSE06 single point (160 atoms, 3 k-points, spin-polarised, cell with vacuum): 18 min on 16 vCPUs (Intel Xeon).", "Together these used 54 vCPU-hours.", "These runs were for 4 cuts of its faces together."]}}